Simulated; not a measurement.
{"molecule": "GaCl(OH2)", "what": "The cross section and rate for the ionisation of aquachlorogallium by electrons, with its polarisability, in the gas", "formula": "H2ClGaO", "ligands": {"OH2": "aqua"}, "about": "Each species is calculated as one molecule in vacuum, in its lowest form found. Molecules are chosen to fill series, and some have never been made.", "series": ["The ions of MCl(OH2), in the gas", "The ions of Ga(OH2)X, in the gas", "The ions of GaClL (L neutral), in the gas", "The ions of GaClₙ(OH2), in the gas"], "method": {"structure": "The lowest form found of the neutral, a singlet, from starts that the learned potential OrbMol-v2 proposed. It was relaxed in ωB97X-D3(BJ), in PySCF.", "cross_section": "The binary-encounter-Bethe (BEB) model of Kim and Rudd (Phys. Rev. A 50, 3954), a formula with no fitted constant, on the binding and kinetic energies of Hartree–Fock orbitals from PySCF 2.15.1. Those are in def2-TZVP. The level with the largest share (97%) of the orbital that ωB97X-D3(BJ)'s ion lacks is moved to ωB97M-V's vertical ionisation energy, as is any that lies above that, and the others keep Hartree–Fock's energies, which are often too deep. The rates depend strongly on those levels, so they're rougher than the peak. It's the total over all the ions that a collision gives, but leaves out excitation followed by autoionisation. Orbitals of like energies are listed together. Atoms beyond Ne have that basis uncontracted, and SBKJC core potentials, after Huo and Kim (Chem. Phys. Lett. 319, 576). Ionisation from those cores is left out.", "on_G₀W₀'s_levels": "The same sum, on ωB97X-D3(BJ)'s orbitals in that basis, with their binding energies from PySCF's G₀W₀ (density-fitted, by analytic continuation), and with no level moved. Each estimates a band of the photoelectron spectrum, without spin–orbit coupling, though beyond about 20 eV a real band often breaks up into satellites. Levels that DFT puts deeper than 40 eV only keep DFT's energies, and are marked so. A level's make-up is Löwdin's, in the free atoms' orbitals.", "dipole_and_polarisability": "ωB97M-V without its VV10 term, in PySCF, with all electrons in x2c-TZVPPall and diffuse functions. The polarisability is the electronic part alone, from the dipole in small static fields."}, "checks_against_measurements": ["On 13 measured peak cross sections of main-group molecules (etchants, CO2 and halides of Si, Ga, Ge and Sn), BEB on Hartree–Fock's levels is off by a mean of 1.54 Å² (20.6%), and it misses the limits that were set beforehand (20% in values, 50% in their differences, and 85% of those with the right sign). Its mean signed error is -9.8%, and its largest is 3.71 Å². Its differences between related molecules are 38% off, and 10 of the 11 that are clearly not zero have the right sign. On those 13, BEB on G₀W₀'s levels is off by 22.7%, and misses the limits too. On 7 more (alcohols, oxides of nitrogen and C2H2), which are too few to judge, the two are off by 12.5% and 20.6%, or 16.1% and 19.5% with a rough value for SiMe4.", "The rates, and the cross sections away from the peak, aren't checked.", "On 240 measured photoelectron bands up to 20 eV, of 50 small closed-shell molecules with no metal (matched in order), G₀W₀ is off by a mean of 0.24 eV (1.6%) and at most 1.0 eV, which passes the limit of 3% that was set beforehand. On 58 measured first bands of closed shells, many with heavy atoms, G₀W₀ is off by a mean of 0.15 eV (1.3%) and at most 0.5 eV, which passes the limit of 3% that was set beforehand. Radicals' aren't checked.", "On 16 measured polarisabilities (of hydrides, halides, three metallocenes and OsO4), ωB97M-V is off by a mean of 0.31 Å³ (3.6%), which passes the limit of 6% that was set beforehand, as do its trends. It had no case like this one, so this counts as unchecked."], "vertical_ionisation_energy_eV": {"ωB97M-V": 9.37, "PBE0-D3(BJ)": 9.25, "r²SCAN-D4": 9.24, "B2GP-PLYP-D3(BJ)": 9.31, "CCSD(T)": 9.44}, "Hartree–Fock_orbitals_[binding_eV,kinetic_eV,electrons]": [[9.1, 22.3, 2, "moved to the ionisation energy"], [11.7, 23.4, 4], [13.8, 30.7, 2], [15.6, 54.0, 2], [17.3, 54.8, 2], [20.8, 48.7, 2], [28.0, 25.7, 2], [31.9, 350.6, 10], [37.9, 71.5, 2], [123.1, 166.7, 6], [179.2, 88.7, 2], [560.7, 794.4, 2]], "BEB_cross_section_Å²": {"10 eV": 0.118, "12 eV": 0.57, "15 eV": 1.8, "20 eV": 3.77, "30 eV": 6.32, "50 eV": 8.36, "70 eV": 8.77, "100 eV": 8.52, "200 eV": 6.86, "500 eV": 4.21, "1000 eV": 2.63}, "its_peak": {"eV": 72, "Å²": 8.77}, "BEB_rate_coefficient_for_Maxwellian_electrons_m³_per_s": {"kT = 2 eV": {"value": 3.1e-16, "with_the_methods'_highest_and_lowest_ionisation_energies": [3.1e-16, 3.3e-16]}, "kT = 3 eV": {"value": 2.3e-15, "with_the_methods'_highest_and_lowest_ionisation_energies": [2.3e-15, 2.4e-15]}, "kT = 5 eV": {"value": 1.4e-14, "with_the_methods'_highest_and_lowest_ionisation_energies": [1.4e-14, 1.4e-14]}, "kT = 10 eV": {"value": 6.6e-14, "with_the_methods'_highest_and_lowest_ionisation_energies": [6.6e-14, 6.7e-14]}}, "on_G₀W₀'s_levels": {"G₀W₀_levels_[binding_eV,kinetic_eV,electrons,make-up]": [[9.3, 25.6, 2, "48% Ga 4s, 32% Cl 3p"], [11.0, 24.5, 4, "93% Cl 3p"], [12.9, 47.2, 2, "55% O 2p, 30% Cl 3p"], [14.0, 42.7, 2, "49% O 2p, 24% Cl 3p"], [15.8, 51.0, 2, "69% O 2p"], [19.7, 49.8, 2, "69% O 2p, 28% H 1s"], [23.8, 112.1, 2, "64% Cl 3s, 26% Ga 3d"], [26.1, 256.3, 2, "73% Ga 3d, 23% Cl 3s"], [26.4, 354.9, 8, "100% Ga 3d"], [33.2, 71.8, 2, "70% O 2s, 25% H 1s"], [105.1, 165.6, 6, "100% Ga 3p", "DFT's"], [156.0, 87.9, 2, "100% Ga 3s", "DFT's"], [524.1, 793.8, 2, "100% O 1s", "DFT's"]], "BEB_cross_section_Å²": {"10 eV": 0.132, "12 eV": 0.751, "15 eV": 2.13, "20 eV": 4.28, "30 eV": 7.03, "50 eV": 9.17, "70 eV": 9.58, "100 eV": 9.3, "200 eV": 7.54, "500 eV": 4.66, "1000 eV": 2.93}, "its_peak": {"eV": 72, "Å²": 9.59}, "BEB_rate_coefficient_for_Maxwellian_electrons_m³_per_s": {"kT = 2 eV": 3.7e-16, "kT = 3 eV": 2.7e-15, "kT = 5 eV": 1.6e-14, "kT = 10 eV": 7.4e-14}, "agreement": "Its first level, at 9.27 eV, is 1% below ωB97M-V's vertical ionisation energy. Its peak is 9% above that on Hartree–Fock's levels, and its rate at kT = 3 eV is 17% above theirs."}, "in_ωB97M-V": {"dipole_moment_D": 3.29, "mean_polarisability_Å³": 8.79}, "atoms_in_ωB97X-D3(BJ)_Å": "Ga 0.000 0.000 0.000; Cl -1.768 -1.428 -0.133; O -1.102 0.418 2.196; H -1.440 1.263 2.508; H -1.864 -0.145 1.999", "run_times": ["ωB97X-D3(BJ) relaxations of a neutral species, with its vibrations, and its single points in four functionals and with spin–orbit coupling, and its ions at that structure, its Hartree–Fock orbitals and its dipole in small fields, in PySCF (5 atoms): 273 s on 4 vCPUs (AMD EPYC).", "ωB97X-D3(BJ) single points of a neutral and its cation, with the neutral's Hartree–Fock orbitals and G0W0 levels, in PySCF (5 atoms): 30 s on 4 vCPUs (AMD EPYC)."]}